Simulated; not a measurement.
{"formula": "Hf2ZrZn", "space_group": "P2/m", "property": "Bader charges", "method": {"name": "r²SCAN, with Bader's analysis of the density", "program": "our DFT code", "known_error": "In our tests on over 100 crystals, our DFT code's and VASP's mean charges of an element differed by 0.01 e in the median, and by about 0.3 e at most, in perchlorates, where our DFT code's match a calculation with all the electrons."}, "notes": ["A Bader charge is not an oxidation state: in a salt it's usually smaller, and in an alloy it also counts how the atoms share the space.", "Our own script averages the atoms' charges, and gives any maximum of the density on a bond between two like atoms of a non-metal or metalloid to those atoms.", "Electrons between the atoms, as in an electride, count as an atom's unless the density has a maximum there.", "The values leave out spin–orbit coupling."], "values": {"mean_charges_e": {"Hf": 0.05, "Zr": 0.96, "Zn": -1.05}, "mean_basin_volumes_Å3": {"Hf": 21.8, "Zr": 17.9, "Zn": 20.2}}, "structure": {"cell": {"a": 4.976, "b": 3.177, "c": 10.344, "beta": 91.27}, "sites": [["Hf", "2m", 0.2426, 0, 0.3247], ["Hf", "2n", 0.2541, 0.5, 0.5907], ["Zr", "2m", 0.2725, 0, 0.8659], ["Zn", "2n", 0.2175, 0.5, 0.092]], "relaxed_in": "r²SCAN", "starting_structure": "a calculated one from the Alexandria database"}, "ground_state": {"method": "r²SCAN", "program": "our DFT code", "energy_above_hull_meV_per_atom": 34, "magnetic_order": "none"}, "run_times": {"this_property": ["Our DFT code, r²SCAN single point with Bader charges (8 atoms, 540 k-points): 24 s on 16 vCPUs (Intel Xeon)."]}}